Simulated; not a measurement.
{"formula": "Ca2I3Cl", "space_group": "C2/m", "property": "spin–orbit splittings at the band edges", "method": {"name": "r²SCAN with spin–orbit coupling", "program": "dft", "known_error": "In our tests on 11 semiconductors with no atom heavier than tellurium, r²SCAN's split-off energies were typically 5% under the measured ones (in Carrier and Wei, arXiv:cond-mat/0403409), while its gaps are usually too narrow, and its spin splittings have had only one test against measurement (Sakano et al., arXiv:1205.3005)."}, "notes": ["The bands, and so the gap, were made self-consistent with spin–orbit coupling, with no atom moved.", "The crystal has an inversion, which with time reversal keeps every level twofold, so no band's spins are split.", "Coordinates of k are in the reciprocal axes of the conventional cell.", "The remaining notes are on the crystal's structure and ground state.", "The gap of a halide in r²SCAN+rVV10 is typically 25 to 35% too narrow, by our tests.", "With spin–orbit coupling a gap in r²SCAN+rVV10 is usually too narrow, so it needn't be nearer the real one than the gap without."], "caution": "Some of these results are doubtful; see the notes after them.", "values": {"r²SCAN_gap_without_the_coupling_eV": 4.13, "r²SCAN_gap_with_the_coupling_eV": 3.83, "valence_top_at": "Γ", "conduction_bottom_at": "zone-boundary point k = (1, 0, −1)", "valence_spin_splitting_meV": 0, "valence_spin_splitting_coefficient_α_eV_Å": 0, "conduction_spin_splitting_meV": 0, "conduction_spin_splitting_coefficient_α_eV_Å": 0}, "structure": {"cell": {"a": 18.51, "b": 4.377, "c": 15.073, "beta": 131.35}, "sites": [["Ca", "4i", 0.2508, 0, 0.3721], ["Ca", "4i", 0.2442, 0, 0.8654], ["I", "4i", 0.1231, 0, 0.9384], ["I", "4i", 0.1188, 0, 0.4382], ["I", "4i", 0.3815, 0, 0.814], ["Cl", "4i", 0.3434, 0, 0.2856]], "relaxed_in": "r²SCAN+rVV10", "starting_structure": "a calculated one from the Alexandria database"}, "ground_state": {"method": "r²SCAN+rVV10", "program": "dft", "energy_above_hull_meV_per_atom": 24, "magnetic_order": "none"}, "notes_on_the_results": {"notes": ["Without the coupling, the valence edge at Γ has three levels within 163 meV. With it, the second pair of levels there lies 111 meV lower than the first, and the third 506 meV lower. The closest fit to one threefold level has a split-off energy of 434 meV. That doesn't count as a value, since without the coupling another level lies only 204 meV beyond them, and may be among those pairs.", "Without the coupling, the conduction edge isn't a threefold level that lies clear of the other bands, so it gets no split-off energy.", "The remaining notes are on the crystal's structure and ground state.", "The crystal's relaxation moved far from the starting structure."]}, "run_times": {"this_property": ["r²SCAN single point, 2 runs (12 atoms): 15 s (24 k-points) and 42 s (96 k-points) on 4 vCPUs (Intel Xeon).", "r²SCAN single point with band energies (12 atoms, 24 k-points, bands at 63 k-points): 23 s on 16 vCPUs (Intel Xeon).", "r²SCAN single point with band energies, 2 runs (12 atoms, 24 k-points): 35 s (bands at 22 k-points) and 39 s (bands at 26 k-points) on 4 vCPUs (Intel Xeon).", "r²SCAN+SOC single point with band energies (12 atoms, 24 k-points, with a search for the band edges over many further k-points): 24 s on 16 vCPUs (Intel Xeon).", "Together these used 21 vCPU-minutes."]}}